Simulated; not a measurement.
{"formula": "ZnWO3F2", "space_group": "Cmcm", "property": "spin–orbit splittings at the band edges", "method": {"name": "r²SCAN with spin–orbit coupling", "program": "dft", "known_error": "In our tests on 11 semiconductors with no atom heavier than tellurium, r²SCAN's split-off energies were typically 5% under the measured ones (in Carrier and Wei, arXiv:cond-mat/0403409), while its gaps are usually too narrow, and its spin splittings have had only one test against measurement (Sakano et al., arXiv:1205.3005)."}, "notes": ["The bands, and so the gap, were made self-consistent with spin–orbit coupling, with no atom moved.", "The crystal has an inversion, which with time reversal keeps every level twofold, so no band's spins are split.", "Coordinates of k are in the reciprocal axes of the conventional cell.", "The remaining notes are on the crystal's structure and ground state.", "In a wide-gap oxide of Ti, V, Nb, Ta, Mo or W, the gap in r²SCAN is typically 0 to 15% below the measured edge of absorption, by our tests."], "structure": {"cell": {"a": 3.655, "b": 10.042, "c": 9.627}, "sites": [["Zn", "4a", 0, 0, 0], ["W", "4c", 0, 0.2686, 0.25], ["O", "4c", 0, 0.8136, 0.25], ["O", "8f", 0, 0.157, 0.11], ["F", "8f", 0, 0.4296, 0.1095]], "relaxed_in": "r²SCAN", "starting_structure": "a calculated one from the Open Quantum Materials Database"}, "values": {"r²SCAN_gap_without_the_coupling_eV": 3.9, "r²SCAN_gap_with_the_coupling_eV": 3.87, "valence_top_at": "zone-boundary point k = (0.5, 0.5, 0)", "conduction_bottom_at": "zone-boundary point k = (0, 1, 0)", "valence_spin_splitting_meV": 0, "valence_spin_splitting_coefficient_α_eV_Å": 0, "conduction_spin_splitting_meV": 0, "conduction_spin_splitting_coefficient_α_eV_Å": 0}, "ground_state": {"method": "r²SCAN", "program": "dft", "energy_above_hull_meV_per_atom": 14, "magnetic_order": "none"}, "notes_on_the_results": {"notes": ["Without the coupling, neither edge is a threefold level that lies clear of the other bands, so no split-off energy is given.", "The remaining notes are on the crystal's structure and ground state.", "The crystal's relaxation began in space group P2_1/m with 14 atoms in the primitive cell, and ended within 0.03 Å of the higher symmetry of space group Cmcm."]}, "run_times": {"this_property": ["r²SCAN+SOC single point with band energies (14 atoms, 60 k-points, with a search for the band edges over many further k-points): 14 s on 16 vCPUs (AMD EPYC)."]}}